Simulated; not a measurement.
{"formula": "Sr4IrO6", "space_group": "R-3c", "property": "surface energy and band edges", "of": {"face": "(1 0 -1 1)", "terminations": ["O, with 2 Sr at 0.25 Å beneath it as cut", "Sr, with 2 O at 0.35 Å beneath it as cut"]}, "method": {"name": "r²SCAN on a slab, with HSE06 for the band edges that are marked so", "program": "dft", "known_error": "Magnets with a gap are untested, and on ten faces of other crystals ionisation energies were on average 0.8 eV too low in r²SCAN and 0.4 eV off in HSE06, and up to 1.7 and 1.1 too low."}, "notes": ["The slab was started in the crystal's magnetic order, and no other was tried at the face.", "The moments are sizes, for each element's outermost atoms, however deep those lie. Each is within a sphere whose radius is about 0.4 of its atom's shortest bond, so a change in that bond at the face changes the value by that alone.", "The cut breaks 25.5 Sr–O (2.46 to 2.82 Å) and 2.1 Ir–O (2.09 Å) bonds per nm², for the two new faces together.", "The slab's two sides differ, so its energy and stress are their means, and any pair of numbers is in the order of the terminations.", "The slab's atoms weren't shaken in DFT, so any distortion that orders the orbitals at the face may have been missed. In our tests with a U on six faces whose ions have a choice of orbitals, shaking lowered two surface energies, by 12 and 23%.", "The slab is bare and stoichiometric. A learned potential (PET-OMat) chose its cut and starting positions, from which r²SCAN relaxed it, with its middle held. A reconstruction may have been missed.", "The remaining notes are on the crystal's structure and ground state.", "The ground state's two gaps alone don't show whether spin–orbit coupling has inverted the bands.", "The magnetic orders were compared without spin–orbit coupling, which is strong on Ir, and can change which is lowest.", "r²SCAN can choose the wrong magnetic order, or give one to a crystal that really has none."], "caution": "Some of these results are doubtful; see the notes after them.", "structure": {"cell": {"a": 9.759, "c": 11.85}, "sites": [["Sr", "6a", 0, 0, 0.25], ["Sr", "18e", 0.3659, 0, 0.25], ["Ir", "6b", 0, 0, 0], ["O", "36f", 0.0269, 0.1846, 0.4008]], "relaxed_in": "r²SCAN", "starting_structure": "a measured one from the Crystallography Open Database", "slab": {"atoms": 66, "thickness_A": 20.8, "surface_cell": {"a": 6.85, "b": 6.85, "gamma": 89.9}}}, "values": {"mean_surface_energy_J_per_m2": 1.18, "ionisation_energy_eV": [2.13, 3.09], "electron_affinity_eV": [1.98, 2.94], "ionisation_energy_hse06_eV": [2.88, 3.86], "electron_affinity_hse06_eV": [1.47, 2.45], "mean_tensile_surface_stress_averaged_over_directions_N_per_m": 0.4, "outer_atoms_move_out_from_slab_middle_A": [{"O": -0.12}, {"Sr": -0.27}], "moment_within_spheres_of_topmost_atoms_μB": [{"Ir": 0.47}, {"Ir": 0.44}], "their_moment_within_spheres_in_the_crystal_μB": [{"Ir": 0.47}, {"Ir": 0.47}]}, "ground_state": {"method": "r²SCAN", "program": "dft", "energy_above_hull_meV_per_atom": 0, "magnetic_order": "ferromagnetic", "kind_of_order_is_decided_in_this_method": false}, "notes_on_the_results": {"notes": ["The values leave out spin–orbit coupling, which takes the crystal's gap from 0.15 to 0.12 eV, and can move both band edges. If it inverts the bands, the real face may have states that cross the gap.", "The remaining notes are on the crystal's structure and ground state.", "The magnetic order is undecided, since the lowest states are too close to rank with confidence.", "A distortion to a lower symmetry strains the crystal by up to 0.9% and shifts atoms by up to 0.04 Å, which is averaged out in the structure that is given.", "Without a U, the gap in r²SCAN of a compound with moments on an open d shell can be several times too narrow."]}, "run_times": {"this_property": ["The learned potential PET-OMat, first guess at the structure, which DFT may not use (22 atoms): 12 s on 4 vCPUs (AMD EPYC).", "The learned potential PET-OMat, screening and relaxations of candidate slabs, 4 runs: from 92 s (at most 96 atoms, 1 face) to 4.3 min (at most 96 atoms, 10 faces) on 16 vCPUs, summing to 10 min.", "r²SCAN relaxation in a fixed cell, 6 runs (spin-polarised, cell with vacuum): from 10 min (44 atoms, 16 k-points, 8 steps) to 46 min (66 atoms, 12 k-points, 12 steps) on 16 vCPUs, summing to 2.7 h.", "r²SCAN single point, 13 runs (spin-polarised): from 38 s (22 atoms, 105 k-points) to 29 min (66 atoms, 25 k-points, cell with vacuum) on 16 vCPUs, summing to 96 min.", "r²SCAN single point with band energies, 4 runs (spin-polarised): from 28 s (22 atoms, 54 k-points, bands at 1 k-point) to 44 min (66 atoms, 25 k-points, bands at 20 k-points, cell with vacuum) on 16 vCPUs (Intel Xeon), summing to 1.8 h.", "r²SCAN single point with band energies (22 atoms, 3×3×3 k-mesh, bands at 1 k-point, spin-polarised): 59 s on 4 vCPUs (AMD EPYC).", "HSE06 single point with band energies (22 atoms, 3×3×3 k-mesh, bands at 4 k-points, spin-polarised): 5.3 min on 16 vCPUs (Intel Xeon).", "HSE06 single point, unfinished, 2 runs (66 atoms, 6 k-points, spin-polarised, cell with vacuum): 5.3 to 5.5 h each on 16 vCPUs (AMD EPYC).", "HSE06 single point (44 atoms, 9 k-points, spin-polarised, cell with vacuum): 34 min on 16 vCPUs (AMD EPYC).", "Together these used 284 vCPU-hours.", "These runs were for 3 cuts of its faces together."]}}